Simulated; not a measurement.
{"property": "adsorption energy", "adsorbate": "IMe", "adsorbate_name": "1,3-dimethylimidazol-2-ylidene", "adsorbate_formula": "C5H8N2", "surface": "α-cristobalite SiO₂(101) with 4.9 single silanols per nm²", "series": ["Adsorption of IMe on hydroxylated crystalline oxides, changing the oxide", "Adsorption of IMe on the metals, nitrides and oxides that meet in selective deposition, changing the surface"], "definition": "The energy of the slab with one adsorbate, less those of the relaxed clean slab and the free adsorbate, so that a negative one means binding. It has no zero-point, thermal or spin–orbit term.", "method": "Plane-wave PAW DFT, with a dipole correction and Gaussian smearing of 0.01 eV, extrapolated to none. r²SCAN+rVV10 relaxed the slabs at a cutoff of 570 eV with the Γ point. rev-vdW-DF2, RPBE-D3, HSE06-D3 and ωB97M-V are self-consistent single points on those structures, at 510 eV (570 for ωB97M-V). D3 is the dftd3 library's, with zero damping for RPBE and Becke–Johnson damping for HSE06. The free adsorbate is in a box, at Γ, relaxed from a conformer that the learned potential OrbMol chose. The DFT code's cutoffs are the middle of a smooth edge, and its single points have its search for lower electronic states. The slab's runs have no spin, and that with the adsorbate was tested for a magnetic state.", "slab": "The slab was cut from the bulk crystal, with two sheets of tetrahedra. Its lowest layers are held at the bulk's places, and their cut bonds are capped with H. Its top was annealed with the learned potential PET-MAD-S 1.6, and r²SCAN+rVV10 then chose among several forms. Its cell has 64 O, 32 Si and 16 H, and one adsorbate on one side, which is 0.61 per nm².", "search": "The learned potential PET-MAD with D3 and another learned potential proposed poses from 240 starts and 48 further moves. DFT took a few steps in 21 trials, and went on to relax 10. The search was for the whole molecule, and didn't look for its reactions, whose products may lie much lower. Starts were put in contact, so a barrier may lie between the gas and a structure here.", "known_errors": "Against 14 measured energies of small molecules on hydroxylated silica, r²SCAN+rVV10 failed our check. It missed them by 0.51 eV on average (95% of their mean), mostly binding too strongly, and changes between like cases by 0.30 eV (326%). The other methods' errors in the energies were 83% in rev-vdW-DF2, 78% in RPBE-D3, 101% in HSE06-D3 and 93% in ωB97M-V. All but one of those cases set a powder against the best site of a small patch of glass, which has deep hollows and strained Si. They leave out additions across a Si–O bond, by a rule made after the first results. On quartz, the one crystal, r²SCAN+rVV10's error was 5%. None of those adsorbates split or took the slab's atoms. In 76 adsorptions of molecules on silicon and, less often, its oxide and nitride, mostly weak ones, the mean differences from our values corrected to CCSD(T) were 8% (0.05 eV) for r²SCAN+rVV10, 10% for rev-vdW-DF2, 12% for ωB97M-V, 15% for RPBE-D3 and 17% for HSE06-D3. In 70 random cases, two searches that were at least as thorough as this one differed by over 0.05 eV in five (by up to 1.2 eV, or about 50%), and in a sixth only one of them found a minimum with the molecule whole. So a lower structure is missed in a few per cent or more. In 25 cases, 1.3 to 2 times the area moved the energy by 0.02 eV on average (1%), and 0.19 at most. In 27 cases on nine crystalline faces, a slab half as thick again moved it by 0.01 eV on average (1%) and 0.08 at most, but on rutile TiO₂(110) the thickness moved it by up to 0.3 eV (12%).", "outcome": "No start stayed whole when DFT relaxed it, even one that began with no bond to the surface, so there is no value for the whole adsorbate. The rest is for the lowest product of those starts or of the same at other sites, which needn't be the lowest that there is.", "energy_of_that_product_eV": {"r²SCAN+rVV10": -1.76, "rev-vdW-DF2": -1.75, "RPBE-D3": -1.74, "HSE06-D3": -1.73, "ωB97M-V": -1.68}, "agreement": "The 5 functionals agree on the sign. They span 0.08 eV, or 5% of r²SCAN+rVV10's value.", "in_r²SCAN+rVV10": {"geometry": {"about": "A bond here is a distance within 0.4 Å of the sum of two covalent radii, or 0.3 Å with H.", "binding": "It has become C5H9N2 (with H from the slab, with no bond to the surface). Within the slab 1 O–H bond opened.", "bonds_to_the_surface": {"adsorbate C (which had bonds to 2 N) to surface H (which had bonds to 1 O)": {"ang": [1.09], "bond_index_ICOBI": [0.86]}}, "height_of_its_lowest_C_over_the_outermost_O_ang": 1.31, "its_most_changed_bonds_free_and_adsorbed_ang": {"C–N": [[1.364, 1.334], [1.364, 1.335], [1.446, 1.458], [1.446, 1.457]]}, "largest_move_in_the_slab_but_for_H_ang": {"O": 0.35}, "shortest_distance_to_its_periodic_images_ang": 7.41}, "rVV10's_term_within_the_whole_eV": -0.38, "bader_charges_e": {"net_on_the_adsorbate's_atoms": 0.67, "at_its_closest_bonds_before_and_after": {"adsorbate C (which had bonds to 2 N)": [0.79, 1.06], "surface H (which had bonds to 1 O)": [0.62, 0.23]}}, "dipole_of_the_free_adsorbate_debye": 2.51, "shift_of_the_vacuum_level_on_adsorption_eV": -0.98, "other_relaxed_structures": [{"binding": "It has become C5H9N2 (with H from the slab, with no bond to the surface). Within the slab 1 O–H bond opened.", "energy_from_the_same_zero_eV": -1.69}], "structure": {"about": "In Å, from the slab's nearest atom, with z along the outward normal.", "cell_ang": [[12.857, 0.0, 0.0], [-2.052, 12.692, 0.0], [0.0, 0.0, 29.0]], "adsorbate": ["C 0.55 -2.78 0.46", "N -0.69 -2.01 0.46", "C -1.95 -2.53 0.64", "C -2.83 -1.49 0.56", "N -2.07 -0.36 0.34", "C -2.58 1.00 0.20", "C -0.78 -0.70 0.28", "H 0.89 -2.94 1.48", "H 0.36 -3.74 -0.03", "H 1.30 -2.24 -0.11", "H -2.12 -3.59 0.75", "H -3.90 -1.47 0.57", "H -3.54 0.96 -0.31", "H -2.70 1.45 1.19", "H -1.86 1.56 -0.39"], "nearest_atoms_of_the_slab": ["H 0.00 0.00 0.00", "O 0.19 1.34 -1.48", "O -5.63 -1.69 -0.99", "O -1.96 -5.08 -1.09", "O -4.21 -0.09 -2.43", "H -0.18 3.30 -1.22", "O -0.59 -3.24 -2.42", "O 3.64 -2.10 -1.37", "H 3.51 -1.15 -1.28", "H -6.43 -2.20 -0.83", "H -2.76 4.30 -1.18", "O -3.11 2.26 -3.03", "O -1.68 0.12 -3.11", "H -1.88 -6.05 -1.12", "Si -3.16 0.69 -3.40", "O -0.46 4.24 -1.19", "Si -0.12 0.56 -2.82", "O 0.62 -0.91 -2.90", "O 1.92 -3.12 -3.19", "Si -1.79 -4.31 -2.53", "Si 0.47 -2.44 -3.38", "H -4.67 -5.01 -1.11", "Si -5.49 -1.08 -2.50", "O -3.69 4.31 -1.45", "Si 3.45 -2.74 -2.86", "O -3.17 -3.52 -2.83", "Si -3.96 3.62 -2.91", "H 2.12 1.33 -1.08"]}}, "orbital_levels_from_the_vacuum_eV": {"about": "A thin slab's edges differ from a thick crystal's, and may be those of either face. An empty level within 1.2 eV of the vacuum is left out.", "r²SCAN+rVV10": {"clean_slab_over_the_whole_zone": {"highest_filled": -8.31, "lowest_empty": -1.59}, "free_adsorbate": {"highest_filled": -5.04}, "with_the_adsorbate_on_the_mesh": {"highest_filled": -6.12, "lowest_empty": -1.5, "shares_of_those_on_the_adsorbate": [0.07, 0.85]}}, "HSE06": {"clean_slab_over_the_whole_zone": {"highest_filled": -9.17, "lowest_empty": -1.4}, "free_adsorbate": {"highest_filled": -5.76}, "with_the_adsorbate_on_the_mesh": {"highest_filled": -6.92, "shares_of_those_on_the_adsorbate": [0.13]}}}, "runs_below": "They are those on the slab with its adsorbate, and any that ran out of memory. The references' had like inputs, and are left out with their warnings. The first steps were stopped after six on purpose, which the DFT code can call a failure.", "run_times": ["relaxations with a learned potential, and not DFT (127 atoms): 59 s on one shared H100.", "search for poses with the learned potential PET-MAD-S 1.6.0 and D3 (127 atoms): 1,662 s on 16 vCPUs (AMD EPYC).", "r²SCAN+rVV10 first steps from several poses in the DFT code, 6 runs (127 atoms): 150 to 447 s each on 8 vCPUs (AMD EPYC, Intel Xeon).", "r²SCAN+rVV10 relaxation, 10 runs (127 atoms): 206 to 564 s each on 8 vCPUs (AMD EPYC, Intel Xeon).", "r²SCAN+rVV10 single point, 2 runs (127 atoms): 143 to 297 s each on 8 vCPUs (AMD EPYC).", "rev-vdW-DF2 and RPBE single points (127 atoms): 47 s on 8 vCPUs (AMD EPYC).", "HSE06 single point (127 atoms): 14 s on one H200.", "ωB97M-V single point (127 atoms): 23 s on one H200."]}